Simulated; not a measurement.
{"formula": "RaGaH5", "space_group": "P2_1", "property": "spin–orbit splittings at the band edges", "method": {"name": "r²SCAN with spin–orbit coupling", "program": "dft", "known_error": "In our tests on 11 semiconductors with no atom heavier than tellurium, r²SCAN's split-off energies were typically 5% under the measured ones (in Carrier and Wei, arXiv:cond-mat/0403409), while its gaps are usually too narrow, and its spin splittings have had only one test against measurement (Sakano et al., arXiv:1205.3005)."}, "notes": ["The bands, and so the gap, were made self-consistent with spin–orbit coupling, with no atom moved.", "Coordinates of k are in the reciprocal axes of the conventional cell.", "The remaining notes are on the crystal's structure and ground state.", "Nearly all the compounds of Ra from which the hull is built are copies of like elements' compounds, so a missing competing phase is likelier than usual.", "The gap in r²SCAN is typically 20 to 30% too narrow, by our tests."], "values": {"r²SCAN_gap_without_the_coupling_eV": 3.88, "r²SCAN_gap_with_the_coupling_eV": 3.87, "valence_top_at": "near k = (0.49, 0, 0.02)", "conduction_bottom_at": "near k = (0.08, 0.14, 0.01)", "valence_spin_splitting_meV": 1, "valence_spin_splitting_coefficient_α_eV_Å": "under 0.05", "conduction_spin_splitting_meV": 21}, "structure": {"cell": {"a": 5.051, "b": 4.766, "c": 8.683, "beta": 91.02}, "sites": [["Ra", "2a", 0.2298, 0, 0.3371], ["Ga", "2a", 0.2839, 0.0758, 0.8539], ["H", "2a", 0.0844, 0.9733, 0.7195], ["H", "2a", 0.2032, 0.9596, 0.0142], ["H", "2a", 0.2656, 0.4971, 0.5107], ["H", "2a", 0.2765, 0.4086, 0.8409], ["H", "2a", 0.4264, 0.4838, 0.1928]], "relaxed_in": "r²SCAN", "starting_structure": "a guess, made by putting other elements into another crystal's structure, with its cell estimated from like compounds, by learned potentials and a fit to DFT's volumes"}, "ground_state": {"method": "r²SCAN", "program": "dft", "energy_above_hull_meV_per_atom": 0, "magnetic_order": "none"}, "notes_on_the_results": {"notes": ["Without the coupling, neither edge is a threefold level that lies clear of the other bands, so no split-off energy is given.", "Spins at the valence edge: the band's two branches lie 1.1 meV apart. The edge lies 0.017 Å⁻¹ from the zone-boundary point k = (0.5, 0, 0), where time reversal makes them meet, and under 1 meV higher than the band there. Near that point they have no splitting that is linear in k, or one with a coefficient under 0.05 eV Å. The fit gives about 0.040, which is too small to be resolved here.", "Spins at the conduction edge: the band's two branches lie 21 meV apart. The edge is a valley away from the k-points at which time reversal makes them meet, so it has no linear coefficient."]}, "run_times": {"this_property": ["r²SCAN+SOC single point with band energies (14 atoms, 48 k-points, with a search for the band edges over many further k-points): 2.0 min on 16 vCPUs (AMD EPYC)."]}}